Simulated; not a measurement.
{"formula": "CaFeRhGe2", "space_group": "I-4m2", "property": "plasma frequency and Fermi velocity", "method": {"name": "r²SCAN", "program": "The DFT code and BoltzTraP2 26.3.1", "known_error": "In our tests on 28 metals, its plasma frequencies missed the measured ones by 13% in the median and were mostly too high, most of all in the magnets Fe and FeSn, at 1.7 and 2.6 times the measured."}, "notes": ["BoltzTraP2 interpolated the bands from 314 irreducible k-points. The sums over the Fermi surface are at 300 K, without spin–orbit coupling, averaged over magnetic domains. The plasma frequency is Drude's, unscreened. All electrons are taken to have one mean free path λ, which isn't calculated. Correlations that make electrons heavier are left out.", "These are the figures of the magnetic order that is given, and can change much with that order.", "The remaining notes are on the crystal's structure and ground state.", "r²SCAN puts the magnetic metals Cr, Fe and Co too low in energy beside many of their compounds, so one that has been made can seem unstable, most of all where that element is among its competing phases.", "r²SCAN can give a metal moments that are too large, or that the real one lacks, and can choose the wrong order."], "caution": "The crystal's structure or ground state is in some doubt; see the notes after the results.", "structure": {"cell": {"a": 4.046, "c": 10.683}, "sites": [["Ca", "2a", 0, 0, 0], ["Fe", "2c", 0, 0.5, 0.25], ["Rh", "2d", 0, 0.5, 0.75], ["Ge", "4e", 0, 0, 0.3786]], "relaxed_in": "r²SCAN", "starting_structure": "a calculated one, made by putting other elements into a structure from the Materials Project or the Crystallography Open Database and relaxing it with the learned potential PET-OMat"}, "values": {"plasma_frequency_eV": 2.27, "rms_fermi_velocity_1e5_m_per_s": 3.1, "resistivity_times_mean_free_path_1e-16_ohm_m2": 31.2, "lowest_plasma_frequency_eV": 1.94, "highest_plasma_frequency_eV": 2.41, "resistivity_times_mean_free_path_along_best_axis_1e-16_ohm_m2": 26.5, "resistivity_times_mean_free_path_along_worst_axis_1e-16_ohm_m2": 47.9}, "ground_state": {"method": "r²SCAN", "program": "dft", "energy_above_hull_meV_per_atom": 53, "magnetic_order": "antiferromagnetic"}, "notes_on_the_results": {"notes": ["The plasma frequency is 2.41 eV in the ab plane and 1.94 along c, with a root mean square of 2.27. On their own k-mesh, these sums have 0.36 states per eV and atom at the Fermi level.", "The resistivity times λ is 26.5 × 10⁻¹⁶ Ω m² in the ab plane and 47.9 along c, with a harmonic mean of 31.2.", "The remaining notes are on the crystal's structure and ground state.", "In its magnetic order, a distortion strains the crystal by up to 0.8% and shifts atoms by up to 0.01 Å, which is averaged out in the structure that is given."]}, "run_times": {"this_property": ["r²SCAN single point with band energies, 3 runs (10 atoms, 540 k-points, spin-polarised): from 57 s (bands at 134 k-points) to 69 s (bands at 314 k-points) on 16 vCPUs (AMD EPYC), summing to 3.2 min.", "BoltzTraP2, band interpolation and Boltzmann transport, 2 runs (10 atoms, 12 bands): 4 s (134 irreducible k-points) and 4 s (314 irreducible k-points) on 4 vCPUs (AMD EPYC).", "Together these used 52 vCPU-minutes."]}}